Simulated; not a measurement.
{"material": "IrSn on 4H-SiC(0001)", "family": "contacts to silicon carbide", "design": {"semiconductor": "4H-SiC", "face": "(0001)", "contact": "IrSn"}, "name": "IrSn on 4H-SiC(0001)", "semiconductor": "4H-SiC", "semiconductor_face": "(0001)", "contact": "IrSn", "contact_structure": "relaxed from COD 1522618", "contact_space_group": "P6_3/mmc", "spin": "none, so any magnetic order is left out", "terminating_element": null, "segregated_element": null, "method": "Periodic cells of alternating semiconductor and contact, each with two interfaces and its own orientation of the contact, which takes the strain. The learned potential PET-MAD chose each cell's endings and arrangement. Our DFT code then relaxed all but the semiconductor's middle in r²SCAN (PAW, 480 eV). A barrier joins r²SCAN's Fermi level to the bulk's HSE06 band edges through the electrostatic potential in that middle, with spin–orbit coupling in the valence edge. It is the named face's, and the interface energy is the mean of that face's and the opposite one's. The interface energy is against the bulk semiconductor and the strained contact, whose strain energy is the learned potential's, at the chemical potentials given, which are in the middle of any range that is left free, and against the pure element for any added atoms. That with no reservoir has each cell at the potentials that favour it least, of those that the two crystals allow. A relaxation has settled once its forces are under 0.12 eV/Å and the next step promises under 0.03 eV, or once they are under 0.35 eV/Å and two steps have gained under 0.03 eV.", "check_against_measurements": {"summary": "This method failed its comparison with measurements on such contacts. Against 8 published barriers of cleanly laid or reacted contacts on bare 6H-SiC, it was 0.39 eV off (root mean square), and 0.18 eV too high on average. Seven more, on oxygen-covered 3C-SiC, were 0.71 eV too low. Over all 15, the difference between two contacts was 0.51 eV off, which is worse than the 0.41 eV of predicting none, and had the right sign in only 12 of 23 pairs that differ by 0.2 eV or more. Most compounds, and interface energies, are unchecked. The calculated gaps are 0.11 to 0.14 eV under the measured ones in Hara's thesis (Kyoto University). So these values are this method's, and aren't known to be a real contact's.", "properties": {}}, "notes": ["with one cell, the barrier is that of the arrangement found, and another search could give a different one", "on this polar face the barrier is rough, as the potential's slope in the semiconductor's middle is followed in a straight line to the face", "every interface is clean and at 0 K; the search lets the outer 3 to 4 Å of each crystal mix, which for a reactive metal can take up most or all of the contact, as that may be only 11 Å thick", "the search is short and can miss the lowest arrangement, and the barriers have no image lowering or band bending", "the k-mesh is shifted to leave out the zone's centre, so states at a band's very edge aren't sampled; a negative barrier means that the Fermi level lies in the band, and its size is rough", "VASP supplied the band edges' small steps from the k-mesh to the true extrema, and the spin–orbit shift", "the search could add or remove outer atoms, so the element that meets the contact needn't be the one that usually ends this face"], "electron_barrier_eV": 2.17, "hole_barrier_eV": 0.97, "hse06_band_gap_eV": 3.14, "interface_energy_J_per_m2": 1.29, "interface_energy_with_no_reservoir_J_per_m2": 1.82, "values_are": "means over the cells", "cells_without_a_result": 0, "barrier_standard_error_eV": 0.27, "barrier_standard_error_is": "from the 0.27 eV by which such a contact's cells usually scatter", "chemical_potentials_against_the_elements_eV": {"Si": -0.36, "C": -0.36, "Ir": -0.32, "Sn": -0.32}, "cells": [{"contact_face": "(0001)", "contact_strains_percent": [2.0, 2.0], "area_angstrom2": 57.4, "formula": "C55Ir23Si63Sn20", "electron_barrier_eV": 2.17, "hole_barrier_eV": 0.97, "interface_energy_J_per_m2": 1.29, "rough_electron_barrier_at_the_opposite_face_eV": 1.76, "k_mesh": [4, 4, 1], "largest_force_eV_per_angstrom": 0.047, "relaxation_settled": true, "thickest_mixed_layer_angstrom": 0.0, "contact_atoms": 43, "contact_atoms_over_3.6_angstrom_from_the_semiconductors": 28, "structure_from_the_learned_potential": {"lattice_angstrom": [[-1.538, 7.991, 0.0], [-6.152, -5.327, 0.0], [1.847, 5.148, 37.33]], "species": ["Ir", "Ir", "Ir", "Ir", "Sn", "Sn", "Sn", "Sn", "Ir", "Ir", "Ir", "Ir", "Si", "Si", "Si", "Si", "Si", "Si", "Si", "C", "C", "C", "C", "C", "C", "C", "Si", "Si", "Si", "Si", "Si", "Si", "Si", "C", "C", "C", "C", "C", "C", "C", "Si", "Si", "Si", "Si", "Si", "Si", "Si", "C", "C", "C", "C", "C", "C", "C", "Si", "Si", "Si", "Si", "Si", "Si", "Si", "C", "C", "C", "C", "C", "C", "C", "Si", "Si", "Si", "Si", "Si", "Si", "Si", "C", "C", "C", "C", "C", "C", "C", "Si", "Si", "Si", "Si", "Si", "Si", "Si", "C", "C", "C", "C", "C", "C", "C", "Si", "Si", "Si", "Si", "Si", "Si", "Si", "C", "C", "C", "C", "C", "C", "C", "Si", "Si", "Si", "Si", "Si", "Si", "Si", "C", "C", "C", "C", "C", "C", "Si", "Si", "Si", "Si", "Si", "Si", "Si", "Ir", "Ir", "Ir", "Sn", "Sn", "Sn", "Sn", "Ir", "Ir", "Ir", "Ir", "Sn", "Sn", "Sn", "Sn", "Ir", "Ir", "Ir", "Ir", "Sn", "Sn", "Sn", "Sn", "Ir", "Ir", "Ir", "Ir", "Sn", "Sn", "Sn", "Sn"], "cartesian_positions_angstrom": [[-3.244, 0.93, -14.051], [-6.823, 2.335, -14.086], [-3.803, 4.739, -14.075], [-6.158, -1.778, -13.983], [-1.546, -0.881, -13.156], [-4.493, -3.505, -12.647], [-5.502, 0.532, -12.639], [-2.333, 2.982, -12.642], [-7.394, 2.426, -11.225], [-6.154, -1.78, -11.215], [-3.031, 0.369, -11.211], [-3.422, 5.185, -11.22], [-1.541, -0.89, -9.861], [-5.703, -3.63, -9.827], [-4.775, -0.475, -9.825], [-1.826, 4.086, -9.824], [-5.83, 1.8, -9.65], [-4.753, 4.155, -9.647], [-3.253, 2.038, -9.642], [-1.539, -0.89, -7.947], [-6.123, -3.571, -7.932], [-4.616, -0.857, -7.931], [-1.569, 4.421, -7.93], [-3.09, 1.771, -7.789], [-6.148, 1.788, -7.794], [-4.604, 4.428, -7.791], [-6.153, -1.778, -7.326], [-1.547, 6.201, -7.295], [-3.082, -1.764, -7.293], [-1.522, 0.885, -7.293], [-4.616, 0.882, -7.192], [-6.154, 3.553, -7.192], [-3.072, 3.551, -7.19], [-1.527, 0.884, -5.374], [-3.07, 3.552, -5.313], [-6.152, -1.777, -5.392], [-1.546, 6.208, -5.374], [-3.078, -1.765, -5.374], [-4.615, 0.882, -5.314], [-6.155, 3.555, -5.314], [-6.156, -3.547, -4.729], [-1.531, 4.44, -4.729], [-4.617, -0.895, -4.729], [-6.161, 1.771, -4.721], [-1.538, -0.889, -4.738], [-3.068, 1.769, -4.721], [-4.613, 4.449, -4.721], [-6.152, -3.552, -2.836], [-1.538, 4.44, -2.836], [-4.614, -0.888, -2.836], [-6.152, 1.776, -2.836], [-1.538, -0.888, -2.836], [-3.076, 1.776, -2.836], [-4.614, 4.44, -2.836], [-4.614, -2.664, -2.205], [-6.152, 0.0, -2.205], [-3.076, 0.0, -2.205], [-4.614, 2.664, -2.205], [0.0, 0.0, -2.205], [-1.538, 2.664, -2.205], [-3.076, 5.327, -2.205], [-4.614, -2.664, -0.312], [-6.152, 0.0, -0.312], [-3.076, 0.0, -0.312], [-4.614, 2.664, -0.312], [0.0, 0.0, -0.312], [-1.538, 2.664, -0.312], [-3.076, 5.327, -0.312], [-6.152, -3.552, 0.312], [-1.538, 4.44, 0.312], [-4.614, -0.888, 0.312], [-6.152, 1.776, 0.312], [-1.538, -0.888, 0.312], [-3.076, 1.776, 0.312], [-4.614, 4.44, 0.312], [-6.152, -3.552, 2.199], [-1.538, 4.44, 2.199], [-4.614, -0.888, 2.199], [-6.152, 1.776, 2.199], [-1.538, -0.888, 2.199], [-3.076, 1.776, 2.199], [-4.614, 4.44, 2.199], [-1.538, 0.888, 2.83], [-3.076, 3.552, 2.83], [-6.152, -1.776, 2.83], [-1.538, 6.215, 2.83], [-3.076, -1.776, 2.83], [-4.614, 0.888, 2.83], [-6.152, 3.552, 2.83], [-1.546, 0.886, 4.725], [-3.066, 3.555, 4.712], [-6.149, -1.771, 4.727], [-1.54, 6.217, 4.741], [-3.07, -1.779, 4.724], [-4.612, 0.901, 4.723], [-6.156, 3.547, 4.725], [-6.164, -3.554, 5.343], [-1.538, 4.436, 5.365], [-4.6, -0.873, 5.334], [-6.152, 1.775, 5.369], [-1.545, -0.885, 5.373], [-3.074, 1.789, 5.348], [-4.605, 4.425, 5.337], [-4.582, -0.867, 7.207], [-4.605, 4.411, 7.21], [-6.169, -3.56, 7.219], [-1.54, 4.432, 7.265], [-6.153, 1.759, 7.27], [-1.553, -0.88, 7.283], [-3.072, 1.827, 7.23], [-3.076, 0.08, 7.913], [-4.604, -2.665, 7.75], [-6.127, -0.042, 7.863], [-3.1, 5.316, 7.889], [-6.158, -5.329, 7.899], [-4.623, 2.648, 7.914], [-1.526, 2.661, 7.926], [-4.58, -2.733, 9.548], [-6.1, -0.159, 9.731], [-3.136, 5.245, 9.766], [-6.149, -5.356, 9.788], [-4.612, 2.516, 9.883], [-1.53, 2.56, 9.91], [-4.713, 4.381, 10.418], [-6.218, 1.593, 10.423], [-6.005, -3.57, 10.451], [-1.564, 4.438, 10.445], [-4.693, -1.169, 10.536], [-3.052, 1.385, 10.242], [-1.302, -1.095, 10.68], [-3.099, -0.289, 11.951], [-1.324, 5.997, 12.309], [-4.535, -2.903, 12.394], [-3.585, 5.446, 13.506], [-6.63, 2.825, 13.558], [-5.91, -0.997, 13.586], [-2.698, 1.678, 13.759], [-3.534, -0.715, 14.771], [-6.432, -3.239, 14.899], [-4.395, 3.397, 14.928], [-1.299, 6.017, 15.031], [-1.258, -0.131, 16.256], [-4.248, -2.794, 16.443], [-2.003, 3.78, 16.333], [-5.092, 1.112, 16.271], [-3.511, -0.551, 17.666], [-0.458, 2.019, 17.67], [-4.303, 3.316, 17.69], [-1.275, 6.062, 17.745], [-2.734, 1.622, 19.146], [-5.85, -1.048, 19.013], [-3.566, 5.589, 19.09], [-6.613, 2.904, 19.119], [-3.59, -0.606, 20.459], [-0.397, 2.091, 20.476], [-4.312, 3.377, 20.496], [-1.23, 5.971, 20.521], [-1.231, -0.169, 21.696], [-4.241, -2.827, 21.901], [-2.023, 3.761, 21.904], [-5.119, 1.199, 21.894]]}, "structure_relaxed_in_r2scan": {"lattice_angstrom": [[-1.538, 7.991, 0.0], [-6.152, -5.327, 0.0], [1.843, 5.102, 37.277]], "species": ["Ir", "Ir", "Ir", "Ir", "Sn", "Sn", "Sn", "Sn", "Ir", "Ir", "Ir", "Ir", "Si", "Si", "Si", "Si", "Si", "Si", "Si", "C", "C", "C", "C", "C", "C", "C", "Si", "Si", "Si", "Si", "Si", "Si", "Si", "C", "C", "C", "C", "C", "C", "C", "Si", "Si", "Si", "Si", "Si", "Si", "Si", "C", "C", "C", "C", "C", "C", "C", "Si", "Si", "Si", "Si", "Si", "Si", "Si", "C", "C", "C", "C", "C", "C", "C", "Si", "Si", "Si", "Si", "Si", "Si", "Si", "C", "C", "C", "C", "C", "C", "C", "Si", "Si", "Si", "Si", "Si", "Si", "Si", "C", "C", "C", "C", "C", "C", "C", "Si", "Si", "Si", "Si", "Si", "Si", "Si", "C", "C", "C", "C", "C", "C", "C", "Si", "Si", "Si", "Si", "Si", "Si", "Si", "C", "C", "C", "C", "C", "C", "Si", "Si", "Si", "Si", "Si", "Si", "Si", "Ir", "Ir", "Ir", "Sn", "Sn", "Sn", "Sn", "Ir", "Ir", "Ir", "Ir", "Sn", "Sn", "Sn", "Sn", "Ir", "Ir", "Ir", "Ir", "Sn", "Sn", "Sn", "Sn", "Ir", "Ir", "Ir", "Ir", "Sn", "Sn", "Sn", "Sn"], "cartesian_positions_angstrom": [[-3.238, 0.963, -13.973], [-6.831, 2.364, -14.015], [-3.801, 4.79, -14.06], [-6.153, -1.768, -13.993], [-1.548, -0.852, -13.137], [-4.473, -3.452, -12.632], [-5.512, 0.531, -12.614], [-2.312, 3.046, -12.671], [-7.39, 2.472, -11.204], [-6.153, -1.786, -11.229], [-3.065, 0.344, -11.176], [-3.435, 5.179, -11.211], [-1.533, -0.884, -9.855], [-5.689, -3.615, -9.801], [-4.784, -0.494, -9.807], [-1.841, 4.068, -9.82], [-5.845, 1.81, -9.646], [-4.756, 4.166, -9.634], [-3.228, 2.03, -9.633], [-1.536, -0.892, -7.953], [-6.118, -3.568, -7.926], [-4.622, -0.859, -7.928], [-1.57, 4.414, -7.935], [-3.094, 1.777, -7.786], [-6.134, 1.783, -7.796], [-4.608, 4.417, -7.786], [-6.156, -1.78, -7.311], [-1.545, 6.198, -7.298], [-3.081, -1.766, -7.295], [-1.523, 0.882, -7.293], [-4.613, 0.878, -7.177], [-6.155, 3.551, -7.177], [-3.069, 3.55, -7.175], [-1.528, 0.883, -5.376], [-3.07, 3.551, -5.308], [-6.153, -1.778, -5.386], [-1.544, 6.207, -5.378], [-3.078, -1.768, -5.377], [-4.615, 0.88, -5.31], [-6.156, 3.553, -5.31], [-6.157, -3.548, -4.726], [-1.531, 4.44, -4.725], [-4.616, -0.897, -4.726], [-6.162, 1.769, -4.718], [-1.538, -0.89, -4.739], [-3.067, 1.768, -4.717], [-4.612, 4.448, -4.717], [-6.152, -3.552, -2.836], [-1.538, 4.44, -2.836], [-4.614, -0.888, -2.836], [-6.152, 1.776, -2.836], [-1.538, -0.888, -2.836], [-3.076, 1.776, -2.836], [-4.614, 4.44, -2.836], [-4.614, -2.664, -2.205], [-6.152, 0.0, -2.205], [-3.076, 0.0, -2.205], [-4.614, 2.664, -2.205], [0.0, 0.0, -2.205], [-1.538, 2.664, -2.205], [-3.076, 5.327, -2.205], [-4.614, -2.664, -0.312], [-6.152, 0.0, -0.312], [-3.076, 0.0, -0.312], [-4.614, 2.664, -0.312], [0.0, 0.0, -0.312], [-1.538, 2.664, -0.312], [-3.076, 5.327, -0.312], [-6.152, -3.552, 0.312], [-1.538, 4.44, 0.312], [-4.614, -0.888, 0.312], [-6.152, 1.776, 0.312], [-1.538, -0.888, 0.312], [-3.076, 1.776, 0.312], [-4.614, 4.44, 0.312], [-6.152, -3.552, 2.199], [-1.538, 4.44, 2.199], [-4.614, -0.888, 2.199], [-6.152, 1.776, 2.199], [-1.538, -0.888, 2.199], [-3.076, 1.776, 2.199], [-4.614, 4.44, 2.199], [-1.538, 0.888, 2.83], [-3.076, 3.552, 2.83], [-6.152, -1.776, 2.83], [-1.538, 6.215, 2.83], [-3.076, -1.776, 2.83], [-4.614, 0.888, 2.83], [-6.152, 3.552, 2.83], [-1.548, 0.89, 4.722], [-3.067, 3.56, 4.706], [-6.149, -1.768, 4.725], [-1.541, 6.221, 4.74], [-3.07, -1.778, 4.721], [-4.612, 0.905, 4.721], [-6.157, 3.551, 4.725], [-6.167, -3.55, 5.34], [-1.538, 4.441, 5.362], [-4.598, -0.869, 5.331], [-6.153, 1.779, 5.368], [-1.546, -0.881, 5.372], [-3.075, 1.8, 5.348], [-4.605, 4.426, 5.333], [-4.583, -0.86, 7.2], [-4.605, 4.415, 7.205], [-6.172, -3.552, 7.217], [-1.543, 4.444, 7.262], [-6.154, 1.765, 7.273], [-1.552, -0.873, 7.28], [-3.072, 1.838, 7.23], [-3.074, 0.094, 7.912], [-4.603, -2.658, 7.73], [-6.125, -0.04, 7.857], [-3.104, 5.326, 7.885], [-6.16, -5.322, 7.895], [-4.626, 2.654, 7.916], [-1.526, 2.676, 7.924], [-4.568, -2.725, 9.527], [-6.088, -0.16, 9.729], [-3.134, 5.258, 9.763], [-6.149, -5.351, 9.783], [-4.617, 2.509, 9.911], [-1.528, 2.566, 9.934], [-4.708, 4.38, 10.412], [-6.236, 1.583, 10.451], [-5.991, -3.568, 10.431], [-1.562, 4.462, 10.463], [-4.7, -1.18, 10.528], [-3.052, 1.358, 10.233], [-1.264, -1.111, 10.713], [-3.117, -0.313, 11.979], [-1.322, 5.995, 12.386], [-4.532, -2.876, 12.415], [-3.587, 5.406, 13.501], [-6.55, 2.809, 13.53], [-5.93, -1.044, 13.638], [-2.732, 1.631, 13.783], [-3.518, -0.758, 14.801], [-6.448, -3.325, 14.852], [-4.385, 3.375, 14.942], [-1.272, 5.977, 15.065], [-1.256, -0.186, 16.258], [-4.27, -2.827, 16.441], [-1.988, 3.745, 16.34], [-5.078, 1.07, 16.284], [-3.494, -0.577, 17.673], [-0.478, 1.976, 17.634], [-4.293, 3.287, 17.668], [-1.264, 6.039, 17.766], [-2.738, 1.595, 19.146], [-5.837, -1.079, 19.001], [-3.56, 5.575, 19.072], [-6.601, 2.89, 19.102], [-3.591, -0.653, 20.471], [-0.397, 2.057, 20.435], [-4.308, 3.372, 20.457], [-1.22, 5.932, 20.512], [-1.227, -0.209, 21.696], [-4.253, -2.861, 21.865], [-2.017, 3.734, 21.872], [-5.118, 1.167, 21.839]]}}], "notes_on_the_results": {"notes": ["the search could add or remove atoms at the chemical potentials given, as if from a reservoir, and the interface energy includes what that gained; had the two crystals been their only source, with pure elements left over, the same cells would give 1.82 J/m², or less if those elements reacted in turn"]}, "run_times": ["structure search with the learned potential PET-MAD (161 atoms): 1,165 s on 16 vCPUs (AMD EPYC).", "r²SCAN relaxation in our DFT code (161 atoms): 117 s on 16 vCPUs (AMD EPYC).", "r²SCAN single point in our DFT code (161 atoms): 371 s on 16 vCPUs (AMD EPYC)."]}